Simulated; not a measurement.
{"formula": "RbVF4", "space_group": "Cmmm", "property": "Bader charges", "method": {"name": "r²SCAN+U (U = 1 eV on V), with Bader's analysis of the density", "program": "our DFT code", "known_error": "In our tests on over 100 crystals, our DFT code's and VASP's mean charges of an element differed by 0.01 e in the median, and by about 0.3 e at most, in perchlorates, where our DFT code's match a calculation with all the electrons."}, "notes": ["A Bader charge is not an oxidation state: in a salt it's usually smaller, and in an alloy it also counts how the atoms share the space.", "Our own script averages the atoms' charges, and gives any maximum of the density on a bond between two like atoms of a non-metal or metalloid to those atoms.", "The remaining notes are on the crystal's structure and ground state.", "In our tests on five chlorides and bromides, the gap in r²SCAN with a U was up to 1.5 eV too narrow. We have tested no fluoride, whose gap may be several eV too narrow.", "r²SCAN+U can choose the wrong magnetic order, or give one to a crystal that really has none.", "With a U, an order of the d orbitals can distort a crystal far more than it really does."], "values": {"mean_charges_e": {"Rb": 0.93, "V": 2.14, "F": -0.77}, "mean_basin_volumes_Å3": {"Rb": 27.8, "V": 7.6, "F": 15.6}}, "structure": {"cell": {"a": 5.5, "b": 5.529, "c": 6.426}, "sites": [["Rb", "2a", 0, 0, 0], ["V", "2c", 0.5, 0, 0.5], ["F", "4f", 0.25, 0.25, 0.5], ["F", "4l", 0, 0.5, 0.2054]], "relaxed_in": "r²SCAN+U (U = 1 eV on V)", "starting_structure": "a calculated one from the Materials Cloud three-dimensional crystals database, as copied in the data set Massive Atomic Diversity"}, "ground_state": {"method": "r²SCAN+U", "program": "our DFT code", "energy_above_hull_meV_per_atom": 28, "magnetic_order": "antiferromagnetic"}, "notes_on_the_results": {"notes": ["The remaining notes are on the crystal's structure and ground state.", "The crystal's structure is within 0.1 Å of space group P4/mmm.", "The crystal's relaxation began in space group P4/mmm with 6 atoms in the primitive cell, and didn't keep that symmetry.", "The crystal lies 28 meV per atom above another structure of this formula, one built by analogy with a form of RbMnF₄, in space group Pbcm."]}, "run_times": {"this_property": ["Our DFT code, r²SCAN+U single point with Bader charges (12 atoms, 200 k-points, spin-polarised): 56 s on 4 vCPUs (AMD EPYC)."]}}